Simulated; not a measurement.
{"formula": "HgCdGeSe4", "space_group": "I-4", "property": "electric field gradients and quadrupole couplings", "method": {"name": "r²SCAN+rVV10", "program": "dft", "known_error": "These runs use's own PAW data, which differ from the ground state's."}, "notes": ["The gradients are for atoms at rest. Vzz is the tensor's principal value of largest size. A coupling is the size of eQVzz/h, for the isotope's tabulated quadrupole moment Q (Stone, IAEA, INDC(NDS)-0833, 2021).", "Spin–orbit coupling is left out, which can move the gradients at and beside Hg. In our tests it moved some heavy elements' by next to nothing, and Bi's in Bi₂Se₃ by over half.", "We haven't compared a gradient at Hg with measurement, so the known error doesn't cover it.", "The remaining notes are on the crystal's structure and ground state.", "Without spin–orbit coupling, a narrow gap in r²SCAN+rVV10 of a compound of Sb, Te, Hg or Tl can be too wide as well as too narrow.", "With spin–orbit coupling a gap in r²SCAN+rVV10 is usually too narrow, so it needn't be nearer the real one than the gap without."], "values": {"sites": {"Hg": {"Vzz_1e21_V_per_m2": 8.19, "asymmetry": 0.0, "Vzz_axis": "along c", "isotope": "201Hg", "quadrupole_coupling_size_MHz": 76.6, "highest_NQR_line_MHz": 38.3}, "Cd": {"Vzz_1e21_V_per_m2": 1.94, "asymmetry": 0.0}, "Ge": {"Vzz_1e21_V_per_m2": -0.97, "asymmetry": 0.0, "isotope": "73Ge", "quadrupole_coupling_size_MHz": 4.58, "highest_NQR_line_MHz": 0.764}, "Se": {"Vzz_1e21_V_per_m2": 25.2, "asymmetry": 0.59}}}, "structure": {"cell": {"a": 5.726, "c": 11.283}, "sites": [["Hg", "2a", 0, 0, 0], ["Cd", "2c", 0, 0.5, 0.25], ["Ge", "2b", 0, 0, 0.5], ["Se", "8g", 0.1936, 0.2577, 0.6321]], "relaxed_in": "r²SCAN+rVV10", "starting_structure": "a calculated one from the Open Quantum Materials Database"}, "ground_state": {"method": "r²SCAN+rVV10", "program": "dft", "energy_above_hull_meV_per_atom": 0, "magnetic_order": "none"}, "run_times": {"this_property": ["r²SCAN+rVV10 single point with electric field gradients (7 atoms, 200 k-points): 17 s on 4 vCPUs (Intel Xeon)."]}}